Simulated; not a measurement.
{"formula": "CsRbMoSe4", "space_group": "P2_1/m", "property": "band gap", "method": {"name": "HSE06, without phonons or spin–orbit coupling, but for the values that name the coupling", "program": "dft", "known_error": "In our tests on 150 semiconductors to which it gave 1 to 4 eV, HSE06 missed the measured gap by 0.3 eV on average, and was up to about 1 eV too narrow in ionic ones."}, "notes": ["HSE06's band edges were sought on its k-mesh, at points where the ground state's bands lie at or near their edges, and where its own levels pointed to a narrower gap. So a place that symmetry doesn't fix is usually taken from those bands, and is only rough.", "Coordinates of k are in the reciprocal axes of the conventional cell."], "values": {"band_gap_eV": 1.88, "gap_type": "indirect", "valence_top_at": "zone-boundary point k = (0.5, 0, −0.5)", "conduction_bottom_at": "near k = (0.17, 0, 0.07)", "least_direct_gap_eV": 1.93, "least_direct_gap_at": "near k = (0.42, 0, −0.06)", "band_gap_with_spin_orbit_eV": 1.88}, "structure": {"cell": {"a": 6.867, "b": 7.275, "c": 10.155, "beta": 108.59}, "sites": [["Cs", "2e", 0.2588, 0.25, 0.3872], ["Rb", "2e", 0.6908, 0.25, 0.9848], ["Mo", "2e", 0.117, 0.25, 0.773], ["Se", "2e", 0.1979, 0.25, 0.0143], ["Se", "2e", 0.7646, 0.25, 0.6668], ["Se", "4f", 0.2578, 0.5062, 0.7044]], "relaxed_in": "r²SCAN+rVV10", "starting_structure": "a calculated one from the Alexandria database"}, "ground_state": {"method": "r²SCAN+rVV10", "program": "dft", "energy_above_hull_meV_per_atom": 3, "band_gap_eV": 1.42, "magnetic_order": "none"}, "notes_on_the_results": {"notes": ["Spin–orbit coupling doesn't change the gap in r²SCAN on this structure, and so is taken not to change HSE06's."]}, "run_times": {"this_property": ["HSE06 single point with band energies (14 atoms, 36 k-points, bands at 8 k-points): 47 s on 32 vCPUs (Intel Xeon).", "r²SCAN single point (14 atoms, 24 k-points): 14 s on 4 vCPUs (Intel Xeon).", "r²SCAN single point (14 atoms, 90 k-points): 13 s on 16 vCPUs (Intel Xeon).", "r²SCAN single point with band energies, 3 runs (14 atoms, 24 k-points): from 11 s (bands at 40 k-points) to 16 s (bands at 38 k-points) on 16 vCPUs (Intel Xeon), summing to 43 s.", "r²SCAN single point with band energies (14 atoms, 24 k-points, bands at 10 k-points): 25 s on 4 vCPUs (Intel Xeon).", "r²SCAN+SOC single point with band energies (14 atoms, 24 k-points, with a search for the band edges over many further k-points): 28 s on 16 vCPUs (Intel Xeon).", "Together these used 50 vCPU-minutes.", "Of these, the runs added for a study of the band edges with spin–orbit coupling (methods run: r²SCAN, r²SCAN+SOC) used 25 vCPU-minutes.", "A calculation may also rest on runs that weren't added for it."]}}